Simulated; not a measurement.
{"formula": "ScIrGa2", "space_group": "Cmcm", "property": "Bader charges", "method": {"name": "r²SCAN, with Bader's analysis of the density", "program": "our DFT code", "known_error": "In our tests on over 100 crystals, our DFT code's and VASP's mean charges of an element differed by 0.01 e in the median, and by about 0.3 e at most, in perchlorates, where our DFT code's match a calculation with all the electrons."}, "notes": ["A Bader charge is not an oxidation state: in a salt it's usually smaller, and in an alloy it also counts how the atoms share the space.", "Our own script averages the atoms' charges, and gives any maximum of the density on a bond between two like atoms of a non-metal or metalloid to those atoms.", "Electrons between the atoms, as in an electride, count as an atom's unless the density has a maximum there.", "The values leave out spin–orbit coupling."], "structure": {"cell": {"a": 4.201, "b": 9.621, "c": 6.615}, "sites": [["Sc", "4c", 0, 0.0826, 0.25], ["Ir", "4c", 0, 0.7969, 0.25], ["Ga", "8f", 0, 0.3667, 0.0506]], "relaxed_in": "r²SCAN", "starting_structure": "a calculated one from the Open Quantum Materials Database"}, "values": {"mean_charges_e": {"Sc": 1.64, "Ir": -1.76, "Ga": 0.06}, "mean_basin_volumes_Å3": {"Sc": 11.2, "Ir": 24.2, "Ga": 15.7}}, "ground_state": {"method": "r²SCAN", "program": "our DFT code", "energy_above_hull_meV_per_atom": 27, "magnetic_order": "none"}, "run_times": {"this_property": ["Our DFT code, r²SCAN single point with Bader charges (8 atoms, 750 k-points): 34 s on 4 vCPUs (AMD EPYC)."]}}